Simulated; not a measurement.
{"formula": "Ba8Ni2Cu", "space_group": "C2/m", "property": "electric field gradients and quadrupole couplings", "method": {"name": "r²SCAN", "program": "our DFT code", "known_error": "These runs use our DFT code's usual PAW data, as the ground state did."}, "notes": ["The gradients are for atoms at rest. Vzz is the tensor's principal value of largest size. A coupling is the size of eQVzz/h, for the isotope's tabulated quadrupole moment Q (Stone, IAEA, INDC(NDS)-0833, 2021). A site's number counts its element's sites in the structure's order."], "caution": "Some of these results are doubtful; see the notes after them.", "structure": {"cell": {"a": 14.183, "b": 10.999, "c": 6.751, "beta": 91.65}, "sites": [["Ba", "4i", 0.1774, 0, 0.7356], ["Ba", "4i", 0.3955, 0, 0.2567], ["Ba", "8j", 0.1108, 0.2267, 0.2363], ["Ni", "4i", 0.3886, 0, 0.758], ["Cu", "2a", 0, 0, 0]], "relaxed_in": "r²SCAN", "starting_structure": "a calculated one from the Alexandria database"}, "values": {"sites": {"Ba1": {"Vzz_1e21_V_per_m2": -7.93, "asymmetry": 0.34, "isotope": "137Ba", "quadrupole_coupling_size_MHz": 45.2, "highest_NQR_line_MHz": 23.0}, "Ba2": {"Vzz_1e21_V_per_m2": -6.39, "asymmetry": 0.39, "isotope": "137Ba", "quadrupole_coupling_size_MHz": 36.5, "highest_NQR_line_MHz": 18.7}, "Ba3": {"Vzz_1e21_V_per_m2": -6.55, "asymmetry": 0.32, "isotope": "137Ba", "quadrupole_coupling_size_MHz": 37.4, "highest_NQR_line_MHz": 19.0}, "Ni": {"Vzz_1e21_V_per_m2": -3.85, "asymmetry": 0.19, "isotope": "61Ni", "quadrupole_coupling_size_MHz": 15.1, "highest_NQR_line_MHz": 7.59}, "Cu": {"Vzz_1e21_V_per_m2": 2.38, "asymmetry": 0.71, "Vzz_axis": "towards a neighbouring Ba", "isotope": "63Cu", "quadrupole_coupling_size_MHz": 12.6, "highest_NQR_line_MHz": 6.82}}}, "ground_state": {"method": "r²SCAN", "program": "our DFT code", "energy_above_hull_meV_per_atom": null, "magnetic_order": "ferromagnetic", "kind_of_order_is_decided_in_this_method": false}, "notes_on_the_results": {"notes": ["By Löwdin's projections in our DFT code, Cu's d orbitals hold 9.79 electrons, and dxy + dx²−y² − (dxz + dyz)/2 − dz² is +0.02, with z along the axis of Vzz. These counts move charge from anions to cations, so they compare only between sites with like neighbours, and to about 0.03 electron. A positive imbalance makes Vzz more positive, but uneven p orbitals, which aren't counted, often outweigh it.", "The gradient at Ni is less sure than the known error says. In our repeats of gradients over 0.3 × 10²¹ V/m² that passed our other checks, our DFT code's and VASP's sizes differed by over a quarter at 17 of 48 sites of Ni, against 4% of the sites of most other elements.", "At Ba1, Ba2, Ba3 and Ni, a coarser mesh of k-points may change the gradient by up to a quarter, or by 0.04 × 10²¹ V/m² where it is small.", "The remaining notes are on the crystal's structure and ground state.", "The magnetic order is undecided, since no order with opposed spins was tried. DFT often gives a metal weak moments that the real one lacks, so this one's may not be real.", "We don't give the energy above the hull, which is in doubt."]}, "run_times": {"this_property": ["Our DFT code, r²SCAN single point with electric field gradients (11 atoms, 360 k-points, spin-polarised): 5.6 min on 16 vCPUs (Intel Xeon).", "Our DFT code, r²SCAN single point with electric field gradients on a coarser k-mesh as a check (11 atoms, 192 k-points, spin-polarised): 4.5 min on 16 vCPUs (Intel Xeon).", "Our DFT code, r²SCAN single point, 2 runs (11 atoms, 192 k-points, spin-polarised): 5.9 to 32 min each on 16 vCPUs (Intel Xeon).", "Together these used 13 vCPU-hours."]}}